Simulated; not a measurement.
{"formula": "NiRhP", "space_group": "P4/nmm", "property": "dilute substitutional solute", "of": {"solute": "Sr"}, "method": {"name": "r²SCAN supercell, relaxed in a fixed cell and corrected for its strain", "program": "dft", "known_error": "In pure non-magnetic metals, plain r²SCAN missed 22 measured heats of solution by 0.13 eV on average and up to 0.5, 32 changes of volume by 0.6 Å³ and up to 3.8, with transition metals' the worst, and 18 bindings with a vacancy by 0.07 eV and up to 0.2, and all three heats at saturation were 0.3 to 0.7 eV too high; no compound was checked."}, "notes": ["One atom of Sr took the place of one of Rh or P or Ni in a supercell of 60 atoms that repeats every 9.7 Å, and the atoms were relaxed in the fixed cell. Each of three unlike sites was calculated."], "structure": {"origin_choice": 2, "cell": {"a": 3.491, "c": 5.833}, "sites": [["Ni", "2a", 0.75, 0.25, 0], ["Rh", "2c", 0.25, 0.25, 0.3682], ["P", "2c", 0.25, 0.25, 0.753]], "relaxed_in": "r²SCAN", "starting_structure": "a calculated one from the Materials Project"}, "values": {"replaces": "Rh", "heat_of_solution_from_its_element_eV": 2.06, "chemical_potential_of_the_replaced_atom_for_that_heat_from_its_element_eV": -1.05, "heat_of_solution_at_saturation_eV": 4.63, "change_of_volume_Å3_per_solute_atom": 17.5}, "ground_state": {"method": "r²SCAN", "program": "dft", "energy_above_hull_meV_per_atom": 0, "magnetic_order": "none"}, "notes_on_the_results": {"notes": ["Its heat of solution on Rh is 2.06 eV, counted from fcc Sr (space group Fm-3m, ferromagnetic in r²SCAN, unlike the real metal; the moments lower that metal by about 8 meV per Sr atom). That is for the growth of the host that favours the solute most, with a chemical potential, counted from the element at 0 K, of −1.05 eV for Rh, in equilibrium with solid Ni₂P from Alexandria and solid RhP₂ from the Materials Project. The heat would be 3.75 eV on P and 5.59 eV on Ni, in the growth that favours each. So those differences needn't be site preferences. The Sr prefers the site of Rh to that of P by 2.75 eV where the host is grown poorest in Rh, the site of Rh to that of P by 1.08 eV where it is poorest in P, and the site of Rh to that of P by 2.60 eV where it is poorest in Ni. At saturation the heat on Rh is 4.63 eV, with chemical potentials, counted from the elements at 0 K, of −1.96 eV for Sr and −0.44 eV for Rh, in equilibrium with solid Rh₂P from the Materials Project and solid SrNi₉P₅ from the Materials Project. The higher the heat at saturation, the less dissolves.", "With the Sr on Rh, relaxing moves the nearest atoms: 5 P by 0.19 to 0.30 Å outwards. The Sr ends 0.05 Å off the site, and as nearest neighbours has 5 P at 2.60 to 2.74 Å, 4 Ni at 2.80 Å and 4 Rh at 3.03 Å. By the cell's stress and the host's bulk modulus, each atom of Sr would swell the crystal by 17.5 Å³, or 148% of a mean atom's volume. For the fixed cell's strain, 0.21 eV has been taken off its energy there. For a large misfit, larger cells changed the heats by up to 0.2 eV in our three tests, and may change them by more. This state has no moments, and no run started with one on the solute.", "On P the Sr would change the volume by +20.9 Å³, ends 0.60 Å off the site, and has 4 Rh at 2.41 to 2.84 Å and 4 Ni at 2.66 to 2.83 Å. On Ni it would change the volume by +25.7 Å³, and has 4 P at 2.60 to 2.73 Å, 4 Ni at 2.62 Å and 4 Rh at 2.72 to 3.09 Å.", "No site between the atoms was calculated. Each cell was relaxed again after the Sr had been pushed 0.3 Å off its place, so that no symmetry could hold it. That lowered the cell's energy by 0.17 eV for the lone Sr on P and 0.09 eV for the lone Sr on Ni, and the results above are for those forms. A lower form may still have been missed. Zero-point motion and the entropy of vibrations are left out."]}, "run_times": {"this_property": ["Choice of a supercell: 3 s on 16 vCPUs (AMD EPYC).", "r²SCAN single point, 3 runs (6 atoms, 1,920 k-points): 15 to 18 s each on 4 vCPUs (AMD EPYC), summing to 49 s.", "r²SCAN single point, 10 runs (60 atoms): from 45 s (3×3×3 k-mesh, spin-polarised) to 5.5 min (192 k-points) on 16 vCPUs (AMD EPYC), summing to 21 min.", "r²SCAN relaxation in a fixed cell, 11 runs (60 atoms, 3×3×3 k-mesh): from 30 s (4 steps) to 2.0 min (7 steps) on 16 vCPUs (AMD EPYC), summing to 12 min.", "Together these used 8.9 vCPU-hours.", "Its runs, timed or not, include those on the perfect crystal, but not any shared ones behind its elements' energies and its competing phases."]}}